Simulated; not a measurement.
{"formula": "SbNS2Cl6", "space_group": "Immm", "property": "Bader charges", "method": {"name": "r²SCAN+rVV10, with Bader's analysis of the density", "program": "our DFT code", "known_error": "In our tests on over 100 crystals, our DFT code's and VASP's mean charges of an element differed by 0.01 e in the median, and by about 0.3 e at most, in perchlorates, where our DFT code's match a calculation with all the electrons."}, "notes": ["A Bader charge is not an oxidation state: in a salt it's usually smaller, and in an alloy it also counts how the atoms share the space.", "Our own script averages the atoms' charges, and gives any maximum of the density on a bond between two like atoms of a non-metal or metalloid to those atoms.", "The values leave out spin–orbit coupling."], "caution": "The crystal's structure or ground state is in some doubt; see the notes after the results.", "values": {"mean_charges_e": {"Sb": 2.36, "N": -1.54, "S": 1.16, "Cl": -0.52}, "mean_basin_volumes_Å3": {"Sb": 12.2, "N": 14.4, "S": 23.5, "Cl": 29.8}}, "structure": {"cell": {"a": 6.994, "b": 7.884, "c": 9.14}, "sites": [["Sb", "2a", 0, 0, 0], ["N", "2c", 0.5, 0.5, 0], ["S", "4h", 0, 0.1894, 0.5], ["Cl", "4g", 0, 0.3014, 0], ["Cl", "8m", 0.2452, 0, 0.1834]], "relaxed_in": "r²SCAN+rVV10", "starting_structure": "a measured one from the Crystallography Open Database"}, "ground_state": {"method": "r²SCAN+rVV10", "program": "our DFT code", "energy_above_hull_meV_per_atom": 72, "magnetic_order": "none"}, "notes_on_the_results": {"notes": ["The remaining notes are on the crystal's structure and ground state.", "In our tests on crystals of molecules, so narrow a gap in r²SCAN+rVV10 was typically 25 to 40% narrower than HSE06's, which may itself be too narrow."]}, "run_times": {"this_property": ["Our DFT code, r²SCAN+rVV10 single point with Bader charges (10 atoms, 144 k-points): 21 s on 4 vCPUs (AMD EPYC)."]}}